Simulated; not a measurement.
{"formula": "Fe2AuAl", "space_group": "P4mm", "property": "optical response and colour of a metal", "method": {"name": "r²SCAN", "program": "dft", "known_error": "In our tests on 21 metals, its reflectance near 633 nm missed the measured one by 4 percentage points in the median, but by 19 to 28 in copper, TiN and AuAl₂, and in an earlier test by 38 in VN."}, "notes": ["The spectrum is that of independent particles, without local fields or spin–orbit coupling. The free electrons' damping isn't calculated, but taken as 0.1 eV. The transitions between bands are smeared by 0.1 eV, and their lifetimes, which would smooth peaks and dips, are left out.", "A reflectance is a flat surface's at normal incidence, and the colour is that of its mirror reflection in daylight. They and ε are means over polarisations. The film is free-standing and has that mean ε, and the sunlight is AM1.5G. The sphere is far smaller than the wavelength, and a value for a range is a mean over photon energy.", "r²SCAN puts the filled d bands of Au too high, so any transitions from them begin too low, in a true metal by some tenths of an eV. These are the figures of the magnetic order that is given, and can change much with that order. The plasma energy and colour can be far off if the moments are false.", "The lowest plasmon is taken as the first energy at which ε₁ rises through zero with an ε₂ under 2, or under 5 if that zero is sharp. The strongest peak of energy loss can lie far higher. Over 8 eV ε₁ often grazes zero, so the plasmon can be many eV wide, and another zero could have counted. Its energy hasn't been tested against measurement.", "The remaining notes are on the crystal's structure and ground state.", "r²SCAN puts the magnetic metals Cr, Fe and Co too low in energy beside many of their compounds, so one that has been made can seem unstable, most of all where that element is among its competing phases.", "r²SCAN can give a metal moments that are too large, or that the real one lacks, and can choose the wrong order."], "caution": "The crystal's structure or ground state is in some doubt; see the notes after the results.", "values": {"unscreened_plasma_energy_of_free_electrons_eV": 5.91, "least_unscreened_plasma_energy_over_polarisations_eV": 5.55, "polarisation_of_plasmon_and_onset": "none, as they are those of the mean ε", "lowest_plasmon_eV": 16.13, "interband_onset_eV": null, "reflectance_percent": {"450 nm": 51, "550 nm": 54, "633 nm": 53, "650 nm": 52}, "permittivity_at_633_nm": {"ε1": -2.4, "ε2": 18}, "interband_ε2": {"0.5 eV": 83, "0.75 eV": 49, "1 eV": 34, "1.25 eV": 22, "1.5 eV": 14, "2 eV": 17, "3 eV": 13, "5 eV": 8.0}, "plasmonic_quality_−ε1/ε2_at_633_nm": 0.14, "colour_CIELAB": {"L*": 78, "a*": -1, "b*": 3, "C*": 3}, "sunlight_absorbed_by_an_opaque_piece_percent": 35, "daylight_through_a_10_nm_film_percent": 27, "width_of_hyperbolic_range_eV": 0.0, "absorption_of_a_small_sphere_in_water_um2_per_um3": {"400 to 700 nm": 18, "700 to 1350 nm": 5.7}, "mean_interband_ε2_from_800_to_2500_nm": 37}, "structure": {"cell": {"a": 3.046, "c": 5.928}, "sites": [["Fe", "1a", 0, 0, 0], ["Fe", "1b", 0.5, 0.5, 0.2035], ["Au", "1a", 0, 0, 0.4906], ["Al", "1b", 0.5, 0.5, 0.7642]], "relaxed_in": "r²SCAN", "starting_structure": "a calculated one from the Alexandria database"}, "ground_state": {"method": "r²SCAN", "program": "dft", "energy_above_hull_meV_per_atom": 75, "magnetic_order": "ferromagnetic", "kind_of_order_is_decided_in_this_method": false}, "notes_on_the_results": {"notes": ["The free electrons' plasma energy is 5.91 eV (6.1 across c and 5.5 along c). The mean ε₁ first rises through zero at 4.48 eV, but with an ε₂ of 7.5 that is too damped to count as a plasmon. The lowest zero that is sharp, or has little loss, is the plasmon at 16.13 eV.", "Up to 8 eV, the mean ε₂ of the transitions between bands has local peaks of 89 at 0.4 eV and 17 at 2.0 eV. It is already over 1 at 0.3 eV, the lowest energy that is looked at, so no onset is given. A clear window, in which it stays under 1 just above the plasmon, is looked for only where the plasmon lies under 5 eV.", "At 633 nm, by axis, ε is −3.7 + 20i across c and 0.13 + 12i along c. Depending on the polarisation, it reflects 58% across c and 45% along c, a contrast of 13 points.", "Between 0.5 and 5 eV, a small sphere of it in water absorbs with its most prominent peak at 1.76 eV, where its cross-section for each volume is 14 μm² per μm³ and ε is −4.6 + 11i for the polarisation that absorbs most. By 5 eV that cross-section has risen further, to 53. The sphere's plasmon needs ε₁ near −3.5 and a small ε₂.", "From 5.16 eV to 5.63 eV, ε₁ is negative for one polarisation and positive for another, and that is the widest of several such stretches. But to count as hyperbolic it has to be larger in size than ε₂ in both, and no such range is 0.05 eV wide. Within that stretch it comes nearest at 5.50 eV, where ε is −1.8 + 7.9i across c and 2.4 + 9.6i along c.", "The remaining notes are on the crystal's structure and ground state.", "The magnetic order is undecided, since the lowest states are too close to rank with confidence."]}, "run_times": {"this_property": ["r²SCAN single point with independent-particle optics (4 atoms, 3,872 k-points, 968-point k-mesh for the optics, 59 bands, k·p interpolation between the k-points, spin-polarised): 3.0 min on 4 vCPUs (Intel Xeon)."]}}